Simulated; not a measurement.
{"property": "formation energy and charge levels of a defect in a 2D semiconductor or insulator", "host": "monolayer phosphorene (black phosphorus)", "formula": "P", "defect": "As on a site of P", "symbol": "As_P", "series": ["Atoms on a site of P, in monolayer phosphorene, with what is put in changing", "Monolayers with As on the site of an atom, with the host changing"], "method": "Plane-wave PAW DFT in our DFT code, on a free-standing monolayer that repeats only in its plane, with no symmetry and no vibrations. r²SCAN+rVV10 made 76 rough relaxations in a cell of 48 sites at one k-point, from different sites, remade bonds, random moves and net spins, and from the lowest neutral shapes among 120 relaxations in the learned potential PET-MAD and in another. r²SCAN+rVV10 relaxed the lowest few at each charge in the main cell of 144 sites at Γ, and HSE06, which has no dispersion here, relaxed the lowest few of those, and each charge's shape at the next. r²SCAN+rVV10 also tried HSE06's lowest. rev-vdW-DF2 relaxed only r²SCAN+rVV10's lowest, or failing that HSE06's. Each of these three functionals has its own lattice, which is held. Forces were brought under 0.025 eV/Å. The charges from −2 to +2 were tried. The screened hybrid is a single point on HSE06's structure. It is r²SCAN with a share of exact exchange that follows the sheet's calculated screening, from 7% at short range to 100% at long range. Spin–orbit coupling is only in the values that name it, which are single points with any moment along the normal. Each listed charge's lowest state in the main cell was tested by our DFT code's search for lower electronic states. A charged cell is corrected to a lone defect by our own form of the dielectric-slab correction (after Komsa and others, Phys. Rev. X 4, 031044), with r²SCAN+rVV10's static polarisabilities and the far atoms' potentials.", "lab_check_and_known_error": "This kind missed its lab check for levels, sites and ionisation energies, and passed it for the type of doping. The levels were measured by tunnelling in Mo and W dichalcogenides on substrates, while these sheets are free, and are themselves uncertain by 0.1 to 0.35 eV. With spin–orbit shifts added, HSE06's one-electron levels missed 21 measured depths by 0.30 eV on average (14% of the gap, against a mark of 10%), mostly by being shallower, and ordered 87% of clearly different pairs rightly. Its charge transition levels missed 12 by 0.29 eV (15%), the screened hybrid's by 0.27 (14%), and both ordered only 55% rightly. HSE06 had the measured type of doping in 24 of 26 cases, and the site, shape or spin in 10 of 14, some of them measured on thicker crystals, and two hosts' ionisation energies missed by 3% on average. Before doubtful measurements were set aside those were 25 of 29, 10 of 15 and, for three hosts, 6%. No formation energy was checked against a measurement. In r²SCAN+rVV10, and mostly in Mo and W dichalcogenides, a cell about twice as large moved formation energies and levels by 0.02 eV on average (under 1% of the mean energy or gap), though a shallow carrier's can move by 0.2. In that functional VASP repeated 49 formation energies to 0.02 eV on average (0.7% of their mean size), and 99 levels to under 0.01 eV (0.3% of the gap). In 59 cases from across this kind, a search with three times the starts found an HSE06 state that was over 0.1 eV lower (4% of a typical gap) at 10 of 195 charges, by up to 0.85 eV, though at none in a Mo or W dichalcogenide.", "definitions": "A defect counts as named while its guests stay near their sites and no other atom leaves its own by most of a bond. Other defects of the same atoms, such as swaps, weren't searched in full. Charge transition levels are thermodynamic, between the lowest shapes and spins found at each charge, and include the weakly screened energy of charging a sheet in vacuum. Of the band gaps, only the screened hybrid's and G₀W₀'s have that energy too, so a level just beyond another method's edge (a negative depth) can be inside a free sheet's gap. The screened hybrid's depths can be a few tenths of an eV too large, as its gap is mostly wider than G₀W₀'s and lacks spin–orbit coupling. A substrate or a dielectric would narrow the gap, and make donors and acceptors shallower. A carrier spreads over the cell if its mean weight on the outer half of the atoms is over 60% of that on all. A charge that is only such a carrier isn't counted, and a method that doesn't hold a charge has no value for its levels. A defect that is positive at mid-gap acts as a donor, and one that is negative as an acceptor, while a neutral one may still be a deep trap. There two charges are given where a level lies within 0.1 eV, and a neutral defect's spread carrier counts as given up. The screening length is 2π times the in-plane polarisability. One-electron levels are Kohn–Sham eigenvalues above that method's valence band, aligned by the far atoms with no charge correction. They're among the ten bands on either side of the last filled one, less those that spread over the cell. Without spin or spin–orbit coupling each holds two electrons. HSE06's solid reservoirs have r²SCAN+rVV10's cells, which are scaled to its own minimum unless they hold layers, chains or molecules. In a limit that is rich in one of the host's elements, the monolayer sets the other's, and no further compound is considered. A method in which the monolayer is unstable against its elements has no such limits. Heights count from the bent sheet, and nearest atoms are in Å from the defect's middle, with z along the normal. Moments are Hirshfeld's. A small v is a vacancy.", "notes": ["At the charge +2, r²SCAN+rVV10 didn't hold a further hole at the defect.", "In r²SCAN+rVV10 the level to the charge +1 lies well inside the valence band, and isn't listed.", "At the charge -1, r²SCAN+rVV10 didn't hold a further electron at the defect.", "At the charge -2, r²SCAN+rVV10 didn't hold a further electron at the defect."], "host_values": {"lattice_constants_Å": {"HSE06": [3.284, 4.583], "r²SCAN+rVV10": [3.288, 4.587], "rev-vdW-DF2": [3.309, 4.541]}, "bonds_in_HSE06_Å": {"P–P": [2.2, 2.23]}, "band_gap_eV": {"HSE06": 1.6, "screened hybrid": 2.15, "r²SCAN+rVV10": 1.03, "rev-vdW-DF2": 0.78, "r²SCAN+rVV10 with spin–orbit coupling": 1.03, "G₀W₀ from r²SCAN, on HSE06's structure": 2.18}, "valence_band_from_the_vacuum_eV": {"HSE06": -5.46, "screened hybrid": -5.76, "r²SCAN+rVV10": -5.2, "rev-vdW-DF2": -5.16, "r²SCAN+rVV10 with spin–orbit coupling": -5.2}, "static_screening_length_in_r²SCAN+rVV10_Å": 32.4}, "formation_energy_when_neutral_eV": {"from solid As (R-3m) and black P": {"HSE06": 0.11, "r²SCAN+rVV10": 0.13, "rev-vdW-DF2": 0.14}, "with P from the monolayer itself": {"HSE06": 0.12, "r²SCAN+rVV10": 0.22, "rev-vdW-DF2": 0.25}}, "charge_with_the_Fermi_level_at_mid_gap": {"HSE06": "0", "screened hybrid": "0", "r²SCAN+rVV10": "0", "rev-vdW-DF2": "0"}, "charges_stable_within_the_gap": {"HSE06": [0], "screened hybrid": [0]}, "charge_transition_levels": [], "agreement_of_the_methods": "HSE06, r²SCAN+rVV10 and rev-vdW-DF2 all put the formation energy from the elements within 0.15 eV of zero. HSE06, screened hybrid, r²SCAN+rVV10 and rev-vdW-DF2 agree on its charge at mid-gap.", "states": [{"charge": 0, "method": "HSE06", "net_spin_μB": 0, "structure": "One As lies 0.16 Å outwards and 0.05 Å sideways from a site of P, with 3 P at 2.33 (×2) and 2.36 Å.", "Bader_charges_e": ["As +0.25"], "one_electron_levels_in_the_gap_eV": {"HSE06": [], "r²SCAN+rVV10 with spin–orbit coupling": []}, "nearest_atoms": ["As 0.00 0.00 1.22", "P 0.00 -0.78 -1.01", "P 1.72 1.57 1.10", "P -1.72 1.57 1.10", "P 3.32 0.07 1.05", "P -3.32 0.07 1.05"]}], "lowest_neutral_shapes_of_the_search": [{"method": "r²SCAN+rVV10, roughly, in the small cell", "above_the_lowest_eV": 0.0, "net_spin_μB": 0, "structure": "One As lies 0.16 Å outwards and 0.06 Å sideways from a site of P, with 3 P at 2.33 (×2) and 2.38 Å."}, {"method": "r²SCAN+rVV10, roughly, in the small cell", "above_the_lowest_eV": 1.33, "net_spin_μB": 0, "structure": "One P lies 0.21 Å outwards and 1.09 Å sideways from a site of P, with 2 P at 2.27 and 2.29 Å and 1 As at 2.31 Å. From it, that site's other neighbours are 1 P at 3.66 Å. One As lies 0.32 Å outwards and 1.01 Å sideways from a site of P, with 3 P at 2.31, 2.41 and 2.43 Å. From it, that site's other neighbours are 1 P at 3.55 Å. Those two sites are 2.20 Å apart, in one plane of atoms. The sheet bends by 0.2 Å across the cell."}, {"method": "r²SCAN+rVV10, roughly, in the small cell", "above_the_lowest_eV": 1.41, "net_spin_μB": 0, "structure": "One P lies 0.71 Å inwards and 0.92 Å sideways from a site of P, with 1 As at 2.22 Å and 3 P at 2.23, 2.29 and 2.40 Å. One As lies 1.15 Å outwards and 1.09 Å sideways from a site of P, with 2 P at 2.22 and 2.29 Å. From it, that site's other neighbours are 1 P at 4.02 Å. Those two sites are 2.20 Å apart, in one plane of atoms. The sheet bends by 0.3 Å across the cell."}, {"method": "r²SCAN+rVV10, roughly, in the small cell", "above_the_lowest_eV": 1.72, "net_spin_μB": 0, "structure": "One P lies 1.14 Å outwards and 1.23 Å sideways from a site of P, with 1 P at 2.13 Å and 1 As at 2.23 Å. From it, that site's other neighbours are 1 P at 4.17 Å. One As lies 0.64 Å inwards and 0.94 Å sideways from a site of P, with 4 P at 2.23, 2.35, 2.42 and 2.53 Å. Those two sites are 2.20 Å apart, in one plane of atoms. The sheet bends by 0.2 Å across the cell."}], "run_times": ["r²SCAN+rVV10 single point in our DFT code (48 atoms): 12 s on 4 vCPUs (AMD EPYC).", "r²SCAN+rVV10 rough relaxations of the search, up to eight in turn, in our DFT code, 16 runs (48 atoms): 46 to 1,517 s each on 4 vCPUs (AMD EPYC, Intel Xeon).", "relaxations with a learned potential, and not DFT (48 atoms): 8 s on one shared H100.", "relaxations with the learned potential PET-MAD, and not DFT (48 atoms): 119 s on 16 vCPUs (AMD EPYC).", "r²SCAN+rVV10 single point in our DFT code, 3 runs (144 atoms): 32 to 35 s each on 16 vCPUs (AMD EPYC).", "r²SCAN+rVV10 relaxation in our DFT code, 10 runs (144 atoms): 85 to 1,125 s each on 16 vCPUs (AMD EPYC, AMD EPYC 9755, Intel Xeon).", "HSE06 single point in our DFT code (144 atoms): 13 s on one H200.", "HSE06 relaxation in our DFT code (144 atoms): 13 s on one H200.", "HSE06 search for a lower electronic state in our DFT code (144 atoms): 32 s on one H200.", "r²SCAN+rVV10 search for a lower electronic state in our DFT code (144 atoms): 82 s on 16 vCPUs (AMD EPYC).", "screened hybrid single point in our DFT code (144 atoms): 35 s on one H200.", "screened hybrid single point with a search for a lower electronic state in our DFT code (144 atoms): 40 s on one H200.", "rev-vdW-DF2 single point in our DFT code (144 atoms): 20 s on 16 vCPUs (AMD EPYC).", "rev-vdW-DF2 relaxation with a search for a lower electronic state in our DFT code (144 atoms): 108 s on 16 vCPUs (Intel Xeon).", "r²SCAN+rVV10 spin–orbit single point in our DFT code (144 atoms): 10 s on one H100.", "r²SCAN+rVV10 spin–orbit single point with a search for a lower electronic state in our DFT code (144 atoms): 10 s on one H200."]}